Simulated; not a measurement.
{"title": "Selective deposition: SiH₂I₂ [diiodosilane] on a layer of the inhibitor BuSH [butanethiol] on bare TiN(100)", "layer": {"each_molecule_binds_by": "BuSH → C₄H₉S* + ½ H₂", "molecules_in_the_full_cell": 10, "molecules_per_nm2": 5.6, "note": "The layer is taken as given here, whether or not it would form and last at a process's temperature."}, "notation": "A star marks what is bound to the surface, and an inhibitor's group is written as its formula in square brackets.", "series": [{"series": "Selective deposition: SiH₂I₂ [diiodosilane] on a layer of BuSH [butanethiol] on each surface", "what_changes": "the surface"}, {"series": "Selective deposition: each precursor on a layer of BuSH [butanethiol] on bare TiN(100)", "what_changes": "the precursor"}, {"series": "Selective deposition: SiH₂I₂ [diiodosilane] on a layer of each inhibitor on bare TiN(100)", "what_changes": "the inhibitor"}], "method": {"slab": "The slab was cut from the bulk crystal, with 4 atomic layers. The lowest 2 are held at the bulk's places. Its pattern was then repeated in a wider cell. Learned potentials proposed the layer's packing. For this record DFT relaxed all but the 80 held atoms of the slab's 300 (Ti₈₀C₄₀H₉₀N₈₀S₁₀), in a periodic cell of 13.36 by 13.36 Å at 90° (1.78 nm²) that is 32.5 Å high. Those atoms and that height are the full layer's.", "dft": "Plane-wave PAW DFT, with a cutoff of 510 eV (around which the plane waves fade out), a 2×2 mesh of k-points shifted from Γ by 0.5 and 0.5 of a step, Gaussian smearing of 0.2 eV and a dipole correction. Each gas is one molecule in a box, at the same cutoff. Structures were converged on r²SCAN+rVV10's own forces, to 0.05 eV/Å, or at worst 0.1, unless a doubt says otherwise, by our optimiser, in which a learned potential only chooses the next point. Each energy is then a single point with a search for lower electronic states, magnetic ones included. The values in optB88-vdW and rev-vdW-DF2 are such single points on r²SCAN+rVV10's structures, and not those methods' own minima or saddles.", "search": "The structures were proposed by the potential PET-MAD (PET-MAD-S 1.6, learned from r²SCAN without spin), with D3(BJ) added. For binding, the whole precursor was dropped on the layer from up to 32 starts, and the lowest were briefly annealed with the layer. A reaction's own start counts as bound too, unless the potential's way in to it has a hump that would hinder it. A lower start behind such a hump is noted, or listed as a reaction if it binds by over 1.8 eV. Each search's energies count from the lowest, in DFT, of a few forms of the layer alone, among them any lower one that it had itself made. These reactions were searched, unless a note says otherwise: the sort that is fastest on the clean face and up to two others, at the roomiest places that the layer leaves, and the likeliest of a few sorts of attack on the inhibitor. For each, the precursor was lowered into the layer from up to 32 starts, held with its bonds half made, and annealed. The lowest structures were climbed to saddles, or scanned along those bonds. Where the top was low, the precursor was also drawn back out by stages, to look for a higher point on its way in. DFT then converged the best path's top and its products, but didn't follow the path between them. A saddle has a negative curvature in DFT along the reacting bonds, and may have soft unstable motions besides. Where none was reached, the top is a structure that springs held, without the springs' energy, which can lie above or below the true saddle. Where the way in has a top too, the values are for the one whose free energy at 500 K is estimated to be higher, and each rate takes whichever is higher by its own method and temperature. A second learned potential also annealed some of the best structures, and its structure is used where DFT found that clearly lower. A lower pose or path, or another reaction altogether, may exist.", "states": "All of these are r²SCAN+rVV10's, unless a key names another method. An atom's number is its place in the cell, and a bonded neighbour is any atom within about 1.3 times the sum of the covalent radii, which at a saddle can be a mere contact. Energies count from the surface before the step, with any arriving gas far away. The dipole is the whole cell's, and is positive where its positive end is on top. The room above a site is the mean distance to the inhibitors' nearest heavy atom from points 1.5, 3 and 4.5 Å above it, each counted up to 6 Å. Positions are those of the precursor and the atoms that hold it, with the vacuum along +z.", "rates": "Rates are by transition-state theory, from each named method's energies on r²SCAN+rVV10's structures, with a value for each temperature. The spread is the range of the methods' logarithms. rev-vdW-DF2 and optB88-vdW are close kin, so their agreement shows little. Gases are ideal, with their translation, rigid rotation, symmetry number and spin. Vibrations from the clean face are r²SCAN+rVV10's harmonic ones for the same sort of state without the inhibitor, so they leave out any entropy that crowding takes. Estimated vibrations come from a rule of ours, which turns a gas's rigid motions into soft vibrations and is fitted to calculated ones, so their prefactors are only typical ones. On 919 calculated states, most of them outside that fit, it misses the free energy's thermal part by 12% on average (about 13-fold in a rate at 280 °C), and by far more with bulky ligands, so it's shifted to match a like calculated state where there is one. Every site is taken to cover 0.2 nm², to match the calculated one, to ignore its neighbours and to trap each molecule that strikes it while it's empty. Desorption follows from that by detailed balance. “At once” marks a constant over kT/h, about 10¹³ s⁻¹, where this theory fails and no spread is given. A reaction's rate is how fast an unreacted site is converted for good, if that were its only reaction. A product can fall back until its by-product leaves, or until a further step uses it up, which is assumed to take a second. Only the time that a site spends unreacted is counted, so a rate can exceed that step's. The rate includes the wait for a molecule, so it can't exceed the collisions, and methods that all reach that limit may still differ on the barrier. Tunnelling, other conformers and a weakly bound molecule's free gliding are left out, so the spread isn't the whole error. These are single steps on an ideal face, and not rates of growth. An unbonded top on the way in has a loose molecule's estimate, plus 0.14 eV at 500 K, which is the mean excess of six such tops' own vibrations on oxides."}, "known_errors": ["This method's transition states missed our check against measurements: r²SCAN+rVV10 put 18 of 19, mostly of small molecules on silicon and metals, lower against the gas than experiments do, and was off by 0.38 eV on average (76% of their mean size, or 3.7 decades in a rate at 250 °C), and rev-vdW-DF2 by 0.30 eV (59%). A second check judged r²SCAN+rVV10's mean errors by pass marks that we fixed beforehand. Its measurements are mostly of small molecules, and its desorptions mostly of weakly bound ones, near 200 K. The 55 free-energy barriers to desorption from metals were 22% off, mostly too high, which passes, but is no better than guessing one value for all (rev-vdW-DF2 was 30% off, mostly too low, and misses). Without Au and Ag r²SCAN+rVV10's error is 32%, which would miss. The 31 on bare oxides and graphite were 18% off, which passes (rev-vdW-DF2 was 29% off, and misses). The 20 prefactors of desorption were 1.5 decades off, mostly too high, which only just passes, but is no better than guessing one value for all. The 16 free-energy barriers to a first reaction on metals were 26% off, mostly too low, which misses (rev-vdW-DF2 was 26% off, mostly too low, and misses). The 14 free-energy barriers to a layer's decomposition on metals were 51% off, mostly too high, which misses, and is no better than guessing one value for all (rev-vdW-DF2 was 50% off, and misses). The worst was four times too high, in a perfect layer that left its fragments no free site, and 3 more layers gave no value. The 10 chances that a precursor reacts at a collision were 4.2 decades off, too high in 8, which misses, and is no better than guessing one value for all (rev-vdW-DF2 was 4.0 decades off, too high in 8, and misses). About half of those references are our estimates from the dose that saturates a face, whereas the calculation is for its best site. The 12 chances that H₂ or CH₄ reacts at a collision with a metal were 1.6 decades off, too high in 12, which passes (rev-vdW-DF2 was 1.0 decades off, too high in 10, and passes). The 43 full layers' densities were 27% off, which misses. On metals the outcome was right for 42 of 43 molecules that react on heating, and 18 of 27 that leave whole, which misses. Another 5 of its slowest cases hadn't ended. No rate was checked for a precursor of Mo, Ru or Hf, on a native oxide, or for any precursor on a layer.", "The layer is one packing in a small periodic cell, on an ideal slab, and a missing molecule repeats in every cell. A real layer has a range of gaps, and boundaries and dirt, and can spread aside to make room. A co-reactant can also change it, as by hydrolysing a silane's remaining ligands. So these numbers don't say whether a real film grows. No barrier in a layer has been checked against a measurement.", "Forty cases on layers were searched again, from another seed and with twice the effort. In r²SCAN+rVV10, 76 bound states moved by 0.06 eV on average (5% of the binding), and three were lower by 0.2 to 0.9 eV. 126 reactions' tops moved by 0.15 eV (13% of their mean distance from the gas's level): 12 were lower by 0.2 to 1.3 eV, and 14 higher by 0.2 to 1.0. So the fastest rate at 250 °C moved over a hundredfold on 17 of 75 faces. Both searches share their potentials and their rules for sites, and can miss the same path.", "Outside the rates, energies are electronic ones, extrapolated to no smearing, with no zero-point, thermal or entropy terms and no spin–orbit coupling. They hold for this slab and coverage, and the slab's size wasn't varied for this case.", "These are calculated steps on ideal slabs, and no forecast of whether or where a film grows, even where the methods agree. A rule that we built on such steps called 22 of 50 published cases of selective deposition rightly (44%), where always saying “no selectivity” gets 25."], "on_the_full_layer": {"the_layer_alone": {"room_above_the_roomiest_site_Å": 2.3, "work_function_eV": 3.76, "dipole_e_Å": -1.15}, "binding": {"value": {"quantity": "adsorption energy of the whole precursor, which is negative where it binds", "eV": {"r²SCAN+rVV10": -0.29, "optB88-vdW": -0.4, "rev-vdW-DF2": -0.26}, "agreement": "The slab's 3 methods with dispersion agree on the sign, and span 0.14 eV, or 48% of r²SCAN+rVV10's value."}, "held_by": "no bond or hydrogen bond, going by distances", "shortest_distances_Å": {"its Si to an inhibitor's H": 3.06}, "height_of_its_Si_above_the_undisturbed_layer's_highest_heavy_atom_Å": 2.7, "bader_charge_of_the_bound_molecule_e": 0.02, "notes_on_the_results": {"doubts": ["The search met a form of the layer that lies 0.61 eV below the one that it was given, and its energies count from that."]}}, "reactions": [{"sort": "scission of its Si–I bond", "equation": "SiH₂I₂ → SiH₂I* + I*", "outcome": "Its products didn't keep their bonds as DFT relaxed them."}, {"sort": "an attack at the S that anchors the inhibitor, with a ligand going to the face's Ti", "equation": "[C₄H₉S]* + SiH₂I₂ → I* + [C₄H₉S]SiH₂I"}], "rates": {"celsius": [250, 400, 550], "gas_pressure_Pa": 10, "log10_collisions_with_a_site_per_second": [4.1, 4.1, 4.0], "the_whole_molecule": {"vibrations": "estimated", "entropy_of_adsorption_J_per_mol_K_at_400_C_and_1_bar": -172, "desorption": {"log10_rate_constant_per_second": {"r²SCAN+rVV10": ["at once", "at once", "at once"], "rev-vdW-DF2": ["at once", "at once", "at once"], "optB88-vdW": ["at once", "at once", "at once"]}}, "log10_share_of_sites_taken_if_it_did_not_react": {"r²SCAN+rVV10": [-11.3, -11.7, -12.0], "rev-vdW-DF2": [-11.6, -11.9, -12.1], "optB88-vdW": [-10.3, -10.9, -11.3], "spread": [1.3, 1.0, 0.8]}}, "reactions": [{"equation": "[C₄H₉S]* + SiH₂I₂ → I* + [C₄H₉S]SiH₂I, where the inhibitor's group is in square brackets", "vibrations": "estimated", "over_its_transition_state_from_the_bound_molecule": {"log10_prefactor_per_second_at_400_C": 13.4, "arrhenius_activation_energy_eV_at_400_C": {"r²SCAN+rVV10": 1.83, "rev-vdW-DF2": 1.94, "optB88-vdW": 1.79}, "log10_rate_constant_per_second": {"r²SCAN+rVV10": [-4.2, -0.3, 2.2], "rev-vdW-DF2": [-5.2, -1.1, 1.6], "optB88-vdW": [-3.8, 0.0, 2.5], "spread": [1.4, 1.1, 0.9]}}, "log10_reverse_rate_constant_per_second": {"r²SCAN+rVV10": [-0.9, 2.2, 4.3], "rev-vdW-DF2": [-2.0, 1.4, 3.6], "optB88-vdW": [-0.7, 2.4, 4.4], "spread": [1.3, 1.0, 0.8]}, "log10_chance_that_a_colliding_molecule_reacts_before_it_leaves": {"r²SCAN+rVV10": [-19.7, -16.1, -13.8], "rev-vdW-DF2": [-20.9, -17.1, -14.6], "optB88-vdW": [-18.2, -15.0, -12.9], "spread": [2.7, 2.1, 1.7]}, "log10_rate_per_site_per_second": {"r²SCAN+rVV10": [-15.5, -12.0, -9.7], "rev-vdW-DF2": [-16.8, -13.0, -10.5], "optB88-vdW": [-14.1, -10.9, -8.8], "spread": [2.7, 2.1, 1.7]}}]}}, "on_the_layer_with_one_molecule_missing": {"the_layer_alone": {"room_above_the_roomiest_site_Å": 2.5, "work_function_eV": 3.77, "dipole_e_Å": -1.18}, "binding": {"value": {"quantity": "adsorption energy of the whole precursor, which is negative where it binds", "eV": {"r²SCAN+rVV10": -0.41, "optB88-vdW": -0.55, "rev-vdW-DF2": -0.38}, "agreement": "The slab's 3 methods with dispersion agree on the sign, and span 0.17 eV, or 41% of r²SCAN+rVV10's value."}, "held_by": "no bond or hydrogen bond, going by distances", "shortest_distances_Å": {"its I to an inhibitor's H": 3.03}, "height_of_its_Si_above_the_undisturbed_layer's_highest_heavy_atom_Å": 2.0, "bader_charge_of_the_bound_molecule_e": 0.04, "notes_on_the_results": {"doubts": ["The search met a form of the layer that lies 0.19 eV below the one that it was given, and its energies count from that."]}}, "reactions": [{"sort": "scission of its Si–I bond", "equation": "SiH₂I₂ → SiH₂I* + I*"}, {"sort": "an attack at the S that anchors the inhibitor, with a ligand going to the face's Ti", "equation": "[C₄H₉S]* + SiH₂I₂ → I* + [C₄H₉S]SiH₂I*"}], "rates": {"celsius": [250, 400, 550], "gas_pressure_Pa": 10, "log10_collisions_with_a_site_per_second": [4.1, 4.1, 4.0], "the_whole_molecule": {"vibrations": "estimated", "entropy_of_adsorption_J_per_mol_K_at_400_C_and_1_bar": -172, "desorption": {"log10_rate_constant_per_second": {"r²SCAN+rVV10": ["at once", "at once", "at once"], "rev-vdW-DF2": ["at once", "at once", "at once"], "optB88-vdW": [12.9, "at once", "at once"]}}, "log10_share_of_sites_taken_if_it_did_not_react": {"r²SCAN+rVV10": [-10.1, -10.8, -11.2], "rev-vdW-DF2": [-10.5, -11.0, -11.4], "optB88-vdW": [-8.8, -9.7, -10.3], "spread": [1.7, 1.3, 1.1]}}, "reactions": [{"equation": "SiH₂I₂ → SiH₂I* + I*"}, {"equation": "[C₄H₉S]* + SiH₂I₂ → I* + [C₄H₉S]SiH₂I*, where the inhibitor's group is in square brackets", "note": "By r²SCAN+rVV10 at 250 °C its product mostly falls back, so its rate rests on the assumed further step, and would be higher if that is quicker.", "vibrations": "estimated", "over_its_transition_state_from_the_bound_molecule": {"log10_prefactor_per_second_at_400_C": 13.4, "log10_rate_constant_per_second": {"r²SCAN+rVV10": [0.6, 3.4, 5.3], "rev-vdW-DF2": [0.1, 3.0, 4.9], "optB88-vdW": [0.1, 3.1, 5.0], "spread": [0.5, 0.4, 0.4]}}, "log10_rate_per_site_per_second_if_it_were_the_only_reaction": {"r²SCAN+rVV10": [-15.5, -15.0, -14.6], "rev-vdW-DF2": [-17.2, -16.2, -15.6], "optB88-vdW": [-15.1, -14.7, -14.3], "spread": [2.1, 1.5, 1.3]}}]}}, "run_times": ["annealing of the layer with the learned potential PET-MAD and D3(BJ), 2 runs (286 to 300 atoms): 667 to 827 s each on 32 vCPUs (Intel Xeon).", "search for the precursor's poses on the layer with the learned potential PET-MAD and D3(BJ), 2 runs (291 to 305 atoms): 603 to 893 s each on 32 vCPUs (AMD EPYC, Intel Xeon).", "search for the precursor's reaction in the layer with the learned potential PET-MAD and D3(BJ), 4 runs (291 to 305 atoms): 3,358 to 3,804 s each on 32 vCPUs (AMD EPYC).", "r²SCAN+rVV10 relaxation of a molecule in the DFT code, with the learned potential PET-MAD choosing the steps, 2 runs (5 to 18 atoms): 16 to 130 s each on 8 vCPUs (AMD EPYC, Intel Xeon).", "r²SCAN+rVV10 single point of a molecule in the DFT code, with a search for lower electronic states, 2 runs (5 to 18 atoms): 22 to 127 s each on 8 vCPUs (AMD EPYC, Intel Xeon).", "r²SCAN+rVV10 relaxation, with the learned potential PET-MAD choosing the steps, 10 runs (287 to 305 atoms): 114 to 1,030 s each on 32 vCPUs (AMD EPYC, Intel Xeon).", "anneals by molecular dynamics, and relaxations with a learned potential, and not DFT, 4 runs (291 to 305 atoms): 147 to 198 s each on one shared H100.", "r²SCAN+rVV10 single point, with a search for lower electronic states, 12 runs (286 to 305 atoms): 588 to 1,891 s each on 32 vCPUs (AMD EPYC, Intel Xeon).", "r²SCAN+rVV10 relaxation, with the learned potential PET-MAD choosing the steps, 4 runs (286 to 300 atoms): 172 to 636 s each on 16 vCPUs (Intel Xeon).", "r²SCAN+rVV10 search for a saddle in the DFT code, with the learned potential PET-MAD choosing the steps, 3 runs (291 to 305 atoms): 246 to 695 s each on 32 vCPUs (AMD EPYC, Intel Xeon).", "rev-vdW-DF2 single point, with a search for lower electronic states, 12 runs (286 to 305 atoms): 221 to 575 s each on 32 vCPUs (AMD EPYC, Intel Xeon).", "optB88-vdW single point, with a search for lower electronic states, 12 runs (286 to 305 atoms): 274 to 1,112 s each on 32 vCPUs (AMD EPYC, Intel Xeon).", "rev-vdW-DF2 single point of a molecule in the DFT code, with a search for lower electronic states, 2 runs (5 to 18 atoms): 26 to 28 s each on 8 vCPUs (AMD EPYC).", "optB88-vdW single point of a molecule in the DFT code, with a search for lower electronic states, 2 runs (5 to 18 atoms): 25 to 32 s each on 8 vCPUs (AMD EPYC).", "r²SCAN+rVV10 held relaxation, with the learned potential PET-MAD choosing the steps (291 atoms): 555 s on 32 vCPUs (Intel Xeon)."]}